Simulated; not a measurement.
{"formula": "CsAgThS3", "space_group": "Cmcm", "property": "Bader charges", "method": {"name": "r²SCAN+rVV10, with Bader's analysis of the density", "program": "our DFT code", "known_error": "In our tests on over 100 crystals, our DFT code's and VASP's mean charges of an element differed by 0.01 e in the median, and by about 0.3 e at most, in perchlorates, where our DFT code's match a calculation with all the electrons."}, "notes": ["A Bader charge is not an oxidation state: in a salt it's usually smaller, and in an alloy it also counts how the atoms share the space.", "Our own script averages the atoms' charges, and gives any maximum of the density on a bond between two like atoms of a non-metal or metalloid to those atoms.", "The values leave out spin–orbit coupling.", "The remaining notes are on the crystal's structure and ground state.", "r²SCAN+rVV10 puts Cu's and Ag's filled d levels too high, so such a compound's gap is typically 0.6 to 1.1 eV too narrow, and can close."], "structure": {"cell": {"a": 4.207, "b": 15.063, "c": 10.738}, "sites": [["Cs", "4c", 0, 0.259, 0.25], ["Ag", "4c", 0, 0.5426, 0.25], ["Th", "4a", 0, 0, 0], ["S", "4c", 0, 0.9435, 0.25], ["S", "8f", 0, 0.3801, 0.5433]], "relaxed_in": "r²SCAN+rVV10", "starting_structure": "a calculated one from the Open Quantum Materials Database"}, "values": {"mean_charges_e": {"Cs": 0.82, "Ag": 0.26, "Th": 2.34, "S": -1.14}, "mean_basin_volumes_Å3": {"Cs": 36.7, "Ag": 19.9, "Th": 20.7, "S": 30.9}}, "ground_state": {"method": "r²SCAN+rVV10", "program": "our DFT code", "energy_above_hull_meV_per_atom": 0, "magnetic_order": "none"}, "run_times": {"this_property": ["Our DFT code, r²SCAN+rVV10 single point with Bader charges (12 atoms, 120 k-points): 42 s on 4 vCPUs (Intel Xeon)."]}}